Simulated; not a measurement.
{"formula": "La4GaPS2", "space_group": "P2/m", "property": "relaxed structure and formation energy", "method": {"name": "r²SCAN+rVV10", "program": "dft"}, "notes": ["A learned potential took the relaxation's first steps, and DFT finished it. No distortion of lower symmetry was looked for, except any that an order of spins or orbitals brings, so the crystal may be unstable against one.", "The hull is built from a list of measured and predicted phases of these elements, in the same method. Most of those were relaxed by a learned potential and then loosely by DFT, which in a few left the potential's cell as it was.", "The states at the Fermi level are averaged over about 0.1 eV.", "A label such as La1 counts that element's sites, in the structure's order.", "Our list of phases has no other structure of this formula, so none was compared."], "values": {"formation_energy_eV_per_atom": -1.81, "energy_above_hull_meV_per_atom": 84, "cohesive_energy_eV_per_atom": 5.52, "band_gap_eV": 0.0, "states_at_fermi_level_per_eV_per_atom": 0.3, "unenhanced_sommerfeld_coefficient_mJ_per_K2_per_mol_of_atoms": 0.72, "density_g_per_cm3": 5.47, "volume_Å3_per_atom": 27.35, "magnetic_order": "none", "dimensions_of_bonding": 3, "is_polar": false, "nearest_neighbours_Å": {"La–S": 2.97, "La–P": 2.99, "La–Ga": 3.03}, "neighbours": {"La1": "2 P at 2.99 Å, 3 S (1 at 3.01 and 2 at 3.03 Å) and 1 Ga at 3.03 Å", "La2": "3 S (2 at 2.97 and 1 at 3.03 Å), 1 P at 3.01 Å and 2 Ga at 3.05 Å [LaS₃P, with angles of 90, 91 and 178°]", "Ga": "6 La (2 at 3.03 and 4 at 3.05 Å) [octahedron]", "P": "6 La (4 at 2.99 and 2 at 3.01 Å)", "S1": "6 La at 3.03 Å", "S2": "6 La (4 at 2.97 and 2 at 3.01 Å)"}, "lowest_mixture_of_other_formulas": [{"formula": "La3PS2", "space_group": "Immm", "share_of_atoms": 0.75, "formation_energy_eV_per_atom": -2.296, "structure_is_from": "Alexandria"}, {"formula": "LaGa", "space_group": "Cmcm", "share_of_atoms": 0.25, "formation_energy_eV_per_atom": -0.687, "structure_is_from": "the Materials Project"}], "energy_above_that_mixture_meV_per_atom": 84}, "structure": {"cell": {"a": 7.406, "b": 4.199, "c": 7.441, "beta": 108.97}, "sites": [["La", "2m", 0.2472, 0, 0.7451], ["La", "2n", 0.2551, 0.5, 0.2571], ["Ga", "1a", 0, 0, 0], ["P", "1f", 0, 0.5, 0.5], ["S", "1e", 0.5, 0.5, 0], ["S", "1g", 0.5, 0, 0.5]], "relaxed_in": "r²SCAN+rVV10", "before_relaxation": {"source": "a calculated one from the Alexandria database", "space_group": "P2/m", "cell": {"a": 7.406, "b": 4.209, "c": 7.444, "beta": 109.04}, "sites": [["La", "2m", 0.2489, 0, 0.7437], ["La", "2n", 0.2569, 0.5, 0.2592], ["Ga", "1a", 0, 0, 0], ["P", "1f", 0, 0.5, 0.5], ["S", "1e", 0.5, 0.5, 0], ["S", "1g", 0.5, 0, 0.5]]}}, "notes_on_the_results": {"notes": ["Through its 2 P and 3 S, La1 shares edges with 8 La, and corners with 9 La (La–P/S–La 91 to 180°). Through its 1 P and 3 S, La2 shares edges with 5 La, and corners with 10 La (La–S/P–La 90 to 180°). That count leaves out Ga.", "The formation energy is relative to double hcp La, α-Ga, black P (measured enthalpies usually start from red P or else from white P, which lies higher) and orthorhombic S₈.", "No lower state came from starting with parallel or opposed spins."], "on_the_method": {"known_error": "On compounds with a large volume per atom in our tests, it missed measured formation enthalpies by 0.06 eV per atom and volumes by 1.7% on average. Its competing phases and elements may have used any of our builds. Put on one zero, their energies agreed within 0.13 meV per atom in nine of ten, but about one magnetic run in fifty ended in another state."}}, "run_times": {"relaxation_and_ground_state": ["The learned potential PET-MAD, first guess at the structure, which DFT may not use (8 atoms): 13 s on 4 vCPUs (Intel Xeon).", "r²SCAN+rVV10 single point, 3 runs (8 atoms): from 8 s (144 k-points, light settings) to 24 s (48 k-points, spin-polarised) on 4 vCPUs, summing to 48 s.", "r²SCAN+rVV10 single point, 8 runs: from 6 s to 14 s (both of those: 8 atoms, 144 k-points, spin-polarised, light settings) on 16 vCPUs, summing to 66 s.", "r²SCAN+rVV10 relaxation (8 atoms, 168 k-points, 5 steps): 7 s on 16 vCPUs (AMD EPYC).", "r²SCAN+rVV10 single point with band energies (8 atoms, 224 k-points, bands at 311 k-points): 15 s on 16 vCPUs (AMD EPYC).", "Together these used 28 vCPU-minutes."]}}